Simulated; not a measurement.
{"material": "ZrO2 with Y on 3.12% of the cation sites, Sc on 3.12% of the cation sites and compensating vacancies on 1.56% of the O sites, stress-free", "series": ["ZrO2 with 1 X on cation sites, 1 Sc on cation sites and 1 anion vacancy, in a cell of 32 formula units, stress-free: the element X changes", "ZrO2 with 1 Y on cation sites, 1 X on cation sites and 1 anion vacancy, in a cell of 32 formula units, stress-free: the element X changes", "Fluorite oxides with 1 Y on cation sites, 1 Sc on cation sites and 1 anion vacancy, in a cell of 32 formula units, stress-free: the host changes", "ZrO2 with n Y on cation sites, n Sc on cation sites and n anion vacancies, in a cell of 32 formula units, stress-free: the number n changes"], "method": "Plane-wave PAW DFT in our DFT code, with static nuclei, in a neutral periodic cell of 32 formula units, Zr30YScO63. Structures were searched with the learned potential PET-MAD, which also proposed the steps, and relaxed on r²SCAN+rVV10's forces at the k-point (¼, ¼, ¼). Values in r²SCAN, PBEsol and LDA are each relaxed again in that functional, on its own lattice, and HSE06's are single points on the r²SCAN+rVV10 structures. Energies, gaps and charges are taken on four k-points that include Γ, after a search for lower electronic states, which also tries spin in the main method, and in the others if the gap is narrow. A gap is between the last filled and the first empty level there, a defect's included. The smooth cutoff is centred at 570 eV, or 510 eV in HSE06. The cell's edges are free and its angles held, but for the monoclinic phase's own. The polar phase's long axis is a, its polar and spacer layers alternate along b, and its polar axis is c. Space groups are those of the pure oxides. Each phase was tested for a plateau by relaxing its atoms further, towards 0.001 eV/Å, and then its cell if they moved, and any fall of over 0.5 meV per formula unit was kept. The cations are in one fixed quasi-random arrangement. Coordinations are Hoppe's effective ones, with their weighted bond lengths. PET-MAD tried each compensating vacancy or guest anion on each site in turn, separately in each stress-free phase. The search for the tetragonal phase leans against forms in which Hf and Zr lose their eighth bond, and of two searches for a sevenfold phase, one that keeps it whole is preferred to one that half collapses. Two cells' levels are lined up by the mean electrostatic potential at their O atoms. There is no vibrational, surface or interface energy.", "known_errors": ["The checks against measurements give mean differences, for r²SCAN+rVV10 unless another method is named. Our marks were set beforehand. A value's is in brackets, and changes between compositions or stresses have to be within 50% of their size, with 80% going the right way.", "The polar phase's lattice constants, against measured ones of HfO2 with Ce, Y or Zr and of ZrO2: 0.6% off on 16 values (mark 1%). This met our marks.", "The HSE06 gap, against a film of Hf0.5Zr0.5O2: 6% too high on 1 value (mark 10%). This met our marks.", "The tetragonal phase's energy over the monoclinic's at 0 K, against the heats of that change in hot HfO2 and ZrO2: 28% too high on 2 values (mark 30%); the change is 98% off. This missed our marks.", "Whether the dopants with which one lab found a high remanent polarisation (Y, La, Sr, Ba, Nd, Sm and Er) favour polar over monoclinic HfO2, at 6.25%, more than those with a low one (Al, Ga, In, Mg, Co and Ni): 42 of 42 pairs go the right way. This met our marks. The order within either group wasn't tested.", "Which way HfO2's phases move with more Y, Sr, Ba, Mg or Ce, against experiment: 5 of 6 go the right way. This met our marks. The wrong one is Mg's.", "Other dopants weren't checked, nor the effects of vacancies or strain.", "VASP's r²SCAN+rVV10 differs by 6% on 23 energies (of 36 meV per formula unit on average).", "In undoped crystals, on 33 energies (of 47 meV per formula unit on average), the differences from the RPA are 6% for r²SCAN+rVV10, 33% for r²SCAN, 13% for PBEsol, 35% for LDA and 50% for HSE06.", "A doped cell's stress-free phases are searched twice, the second time harder. So a lower form may remain.", "Another quasi-random arrangement of the dopants changed 84 energies between phases by 24% on average, and 28 meV per formula unit at most."], "energy_over_the_polar_phase_meV_per_formula_unit": {"monoclinic (P2₁/c)": {"r²SCAN+rVV10": -31.3, "r²SCAN": -46.3, "PBEsol": -48.2, "LDA": -35.5, "HSE06": -58.4, "methods_agree_on_the_sign": "yes"}, "antipolar orthorhombic (Pbca)": {"r²SCAN+rVV10": -9.6, "r²SCAN": -6.1, "PBEsol": -7.3, "LDA": -9.1, "HSE06": -3.5, "methods_agree_on_the_sign": "yes"}, "tetragonal (P4₂/nmc)": {"r²SCAN+rVV10": 0.9, "r²SCAN": 7.2, "PBEsol": 2.1, "LDA": -17.4, "HSE06": 8.2, "methods_agree_on_the_sign": "no"}}, "lowest_of_these": {"r²SCAN+rVV10": "monoclinic", "r²SCAN": "monoclinic", "PBEsol": "monoclinic", "LDA": "monoclinic", "HSE06": "monoclinic"}, "r²SCAN+rVV10_over_the_polar_phase_in_two_other_quasi_random_arrangements_searched_once_meV_per_formula_unit": [{"monoclinic": -28.6, "antipolar": -12.8, "tetragonal": 5.3}, {"monoclinic": -33.6, "antipolar": -10.5, "tetragonal": -1.6}], "changes": {"from": "ZrO2, stress-free", "the monoclinic (P2₁/c) phase's energy over the polar phase's, in meV per formula unit": {"r²SCAN+rVV10": 2.9, "r²SCAN": 4.1, "PBEsol": 4.5, "LDA": 4.0, "HSE06": 4.3, "methods_agree_on_the_sign": "yes"}, "the antipolar orthorhombic (Pbca) phase's energy over the polar phase's, in meV per formula unit": {"r²SCAN+rVV10": 4.2, "r²SCAN": 3.9, "PBEsol": 3.9, "LDA": 4.1, "HSE06": 3.9, "methods_agree_on_the_sign": "yes"}, "the tetragonal (P4₂/nmc) phase's energy over the polar phase's, in meV per formula unit": {"r²SCAN+rVV10": -25.9, "r²SCAN": -23.2, "PBEsol": -23.9, "LDA": -27.5, "HSE06": -23.5, "methods_agree_on_the_sign": "yes"}, "the polar phase's gap, in eV": {"r²SCAN+rVV10": -0.6, "r²SCAN": -0.53, "PBEsol": -0.45, "LDA": -0.52, "HSE06": -0.58, "methods_agree_on_the_sign": "yes"}, "the polar phase's last filled and first empty levels, in eV": {"HSE06": [0.02, -0.57]}}, "phases": {"polar orthorhombic (Pca2₁)": {"search": "PET-MAD relaxed 91 starts, of which 91 kept this phase, and r²SCAN+rVV10 refined 18.", "r²SCAN+rVV10": {"a_b_c_A": [5.27, 5.071, 5.104], "volume_per_cation_site_A3": 34.1, "by_element": {"Y": {"coordination": 6.8, "bond_A": 2.266, "bader_charge_e": 2.25}, "Zr": {"coordination": 6.7, "bond_A": 2.144, "bader_charge_e": 2.69}, "Sc": {"coordination": 5.8, "bond_A": 2.117, "bader_charge_e": 2.1}, "O": {"coordination": 3.4, "bond_A": 2.145, "bader_charge_e": -1.35}}, "mean_anion_shifts_from_fluorite_A": {"tetragonal_along_a": 0.345, "polar_along_c": 0.271, "antipolar_along_c": 0.265}, "rms_shift_from_the_pure_phase_A": 0.09}, "r²SCAN": {"a_b_c_A": [5.286, 5.081, 5.118]}, "PBEsol": {"a_b_c_A": [5.256, 5.06, 5.091]}, "LDA": {"a_b_c_A": [5.211, 5.026, 5.052]}, "gap_eV": {"r²SCAN+rVV10": 3.8, "r²SCAN": 3.87, "PBEsol": 3.42, "LDA": 3.38, "HSE06": 4.94}, "lowest_sites_found": [{"what": "anion vacancy", "bonded_sites": ["Sc", "Zr", "Zr"], "nearest_dopant_A": 2.0}]}, "monoclinic (P2₁/c)": {"search": "PET-MAD relaxed 91 starts, of which 91 kept this phase, and r²SCAN+rVV10 refined 16.", "r²SCAN+rVV10": {"a_b_c_A": [5.296, 5.145, 5.232], "angles_deg": [90.0, 90.0, 99.2], "volume_per_cation_site_A3": 35.18, "by_element": {"Y": {"coordination": 6.7, "bond_A": 2.255, "bader_charge_e": 2.24}, "Zr": {"coordination": 6.7, "bond_A": 2.14, "bader_charge_e": 2.68}, "Sc": {"coordination": 5.9, "bond_A": 2.113, "bader_charge_e": 2.09}, "O": {"coordination": 3.4, "bond_A": 2.142, "bader_charge_e": -1.34}}}, "r²SCAN": {"a_b_c_A": [5.329, 5.167, 5.231], "angles_deg": [90.0, 90.0, 99.4]}, "PBEsol": {"a_b_c_A": [5.297, 5.143, 5.214], "angles_deg": [90.0, 90.0, 99.6]}, "LDA": {"a_b_c_A": [5.242, 5.099, 5.183], "angles_deg": [90.0, 90.0, 99.4]}, "gap_eV": {"r²SCAN+rVV10": 3.97, "r²SCAN": 4.01, "PBEsol": 3.54, "LDA": 3.52, "HSE06": 5.1}, "last_filled_and_first_empty_levels'_shifts_from_the_polar_phase_eV": {"HSE06": [-0.02, 0.15]}, "lowest_sites_found": [{"what": "anion vacancy", "bonded_sites": ["Sc", "Zr", "Zr"], "nearest_dopant_A": 2.1}]}, "antipolar orthorhombic (Pbca)": {"search": "PET-MAD relaxed 91 starts, of which 91 kept this phase, and r²SCAN+rVV10 refined 18.", "r²SCAN+rVV10": {"a_b_c_A": [5.262, 5.043, 5.104], "volume_per_cation_site_A3": 33.86, "by_element": {"Y": {"coordination": 6.8, "bond_A": 2.266, "bader_charge_e": 2.25}, "Zr": {"coordination": 6.8, "bond_A": 2.147, "bader_charge_e": 2.69}, "Sc": {"coordination": 5.9, "bond_A": 2.119, "bader_charge_e": 2.09}, "O": {"coordination": 3.4, "bond_A": 2.147, "bader_charge_e": -1.35}}}, "r²SCAN": {"a_b_c_A": [5.271, 5.057, 5.118]}, "PBEsol": {"a_b_c_A": [5.249, 5.033, 5.091]}, "LDA": {"a_b_c_A": [5.211, 4.997, 5.051]}, "gap_eV": {"r²SCAN+rVV10": 3.85, "r²SCAN": 3.92, "PBEsol": 3.47, "LDA": 3.44, "HSE06": 5.0}, "last_filled_and_first_empty_levels'_shifts_from_the_polar_phase_eV": {"HSE06": [-0.11, -0.05]}, "lowest_sites_found": [{"what": "anion vacancy", "bonded_sites": ["Sc", "Zr", "Zr"], "nearest_dopant_A": 2.0}]}, "tetragonal (P4₂/nmc)": {"search": "PET-MAD relaxed 91 starts, of which 91 kept this phase, and r²SCAN+rVV10 refined 16.", "r²SCAN+rVV10": {"a_b_c_A": [5.184, 5.088, 5.089], "volume_per_cation_site_A3": 33.56, "by_element": {"Y": {"coordination": 7.7, "bond_A": 2.317, "bader_charge_e": 2.26}, "Zr": {"coordination": 6.7, "bond_A": 2.157, "bader_charge_e": 2.69}, "Sc": {"coordination": 6.0, "bond_A": 2.14, "bader_charge_e": 2.12}, "O": {"coordination": 3.4, "bond_A": 2.161, "bader_charge_e": -1.35}}, "rms_shift_from_the_pure_phase_A": 0.1, "share_of_Hf_and_Zr_with_eight_bonds_of_those_that_vacancies_allow": 1}, "r²SCAN": {"a_b_c_A": [5.209, 5.1, 5.101]}, "PBEsol": {"a_b_c_A": [5.162, 5.076, 5.076]}, "LDA": {"a_b_c_A": [5.097, 5.037, 5.038]}, "gap_eV": {"r²SCAN+rVV10": 4.49, "r²SCAN": 4.5, "PBEsol": 3.92, "LDA": 3.89, "HSE06": 5.61}, "last_filled_and_first_empty_levels'_shifts_from_the_polar_phase_eV": {"HSE06": [-0.13, 0.55]}, "lowest_sites_found": [{"what": "anion vacancy", "bonded_sites": ["Sc", "Zr", "Zr", "Zr"], "nearest_dopant_A": 2.1}]}, "non-polar orthorhombic (Pbcn)": {"search": "PET-MAD relaxed 163 starts, of which 88 kept this phase, and r²SCAN+rVV10 refined 18.", "not_found": "In r²SCAN+rVV10 it relaxed to a structure nearer to the tetragonal phase. It ended 0.11 Å rms from the pure tetragonal phase, with 0 atoms over 0.7 Å from its sites, and 6% of the way to the polar phase. That end lies at +8.9 meV per formula unit from the polar phase."}}, "r²SCAN+rVV10_structure_of_the_polar_phase": {"cell_A": [[10.541, 0.0, 0.0], [0.0, 10.141, 0.0], [0.0, 0.0, 10.208]], "fractional_positions": {"Y": "0.0120 0.0044 0.0028", "Zr": "0.0163 0.0089 0.4976; 0.9871 0.2462 0.2489; 0.9840 0.2410 0.7495; 0.0179 0.5080 0.0018; 0.0163 0.5083 0.5008; 0.9826 0.7436 0.2491; 0.9836 0.7395 0.7498; 0.2356 0.0119 0.2524; 0.2331 0.0051 0.7453; 0.2589 0.2326 0.9831; 0.2641 0.2437 0.4999; 0.2347 0.5076 0.7489; 0.2648 0.7408 0.9983; 0.2660 0.7437 0.5020; 0.5155 0.0070 0.0039; 0.5160 0.0044 0.5030; 0.5020 0.2360 0.2601; 0.4865 0.2403 0.7508; 0.5121 0.5086 0.9979; 0.5126 0.5102 0.4968; 0.4820 0.7407 0.2479; 0.4857 0.7406 0.7504; 0.7404 0.0071 0.2506; 0.7350 0.0075 0.7520; 0.7661 0.2429 0.0005; 0.7682 0.2416 0.5019; 0.7326 0.5111 0.2491; 0.7334 0.5073 0.7482; 0.7663 0.7374 0.9953; 0.7655 0.7416 0.5006", "Sc": "0.2233 0.5308 0.2605", "O": "0.1421 0.1504 0.1267; 0.1176 0.1479 0.3746; 0.1335 0.1431 0.6222; 0.1211 0.1460 0.8674; 0.0839 0.4072 0.1771; 0.1818 0.4114 0.4313; 0.0666 0.4088 0.6795; 0.1850 0.4084 0.9293; 0.1279 0.6543 0.1253; 0.1141 0.6494 0.3777; 0.1356 0.6426 0.6257; 0.1157 0.6388 0.8746; 0.0697 0.9135 0.1987; 0.1886 0.9154 0.4357; 0.0664 0.9072 0.6771; 0.1876 0.9030 0.9209; 0.3852 0.1379 0.1270; 0.3705 0.1081 0.3760; 0.3859 0.1076 0.6252; 0.3668 0.0993 0.8744; 0.4249 0.3475 0.4142; 0.3171 0.3390 0.6792; 0.4273 0.3410 0.9301; 0.3788 0.6017 0.1264; 0.3648 0.6127 0.3766; 0.3846 0.6050 0.6256; 0.3661 0.6065 0.8741; 0.3210 0.8492 0.1733; 0.4343 0.8417 0.4281; 0.3205 0.8397 0.6785; 0.4377 0.8377 0.9319; 0.6394 0.1423 0.1292; 0.6211 0.1399 0.3809; 0.6362 0.1431 0.6285; 0.6123 0.1426 0.8796; 0.5566 0.4067 0.1757; 0.6770 0.4034 0.4227; 0.5657 0.4061 0.6738; 0.6789 0.4069 0.9264; 0.6306 0.6434 0.1248; 0.6139 0.6432 0.3746; 0.6332 0.6419 0.6239; 0.6167 0.6423 0.8738; 0.5659 0.9134 0.1841; 0.6848 0.9082 0.4301; 0.5669 0.9083 0.6801; 0.6820 0.9101 0.9321; 0.8821 0.1153 0.1319; 0.8682 0.1074 0.3777; 0.8856 0.1053 0.6256; 0.8601 0.1122 0.8726; 0.8191 0.3485 0.1781; 0.9318 0.3430 0.4281; 0.8178 0.3415 0.6775; 0.9358 0.3390 0.9319; 0.8819 0.6057 0.1243; 0.8637 0.6062 0.3739; 0.8837 0.6056 0.6243; 0.8651 0.5971 0.8736; 0.8194 0.8434 0.1729; 0.9323 0.8404 0.4306; 0.8150 0.8393 0.6796; 0.9279 0.8281 0.9229"}}, "run_times": ["one phase's search with PET-MAD, and its r²SCAN+rVV10 relaxations in our DFT code, 20 runs (95 atoms): 416 to 2,305 s each on 8 vCPUs (AMD EPYC, AMD EPYC 9755, Intel Xeon).", "tighter r²SCAN+rVV10 relaxations of the phases in our DFT code, 12 runs (95 atoms): 53 to 165 s each on 8 vCPUs (AMD EPYC, Intel Xeon).", "r²SCAN+rVV10 single points in our DFT code, with a search for lower electronic states and Bader charges (95 atoms): 2,690 s on 8 vCPUs (Intel Xeon).", "the phases, bands and saddle relaxed again in r²SCAN, in our DFT code, with steps from PET-MAD (95 atoms): 2,641 s on 8 vCPUs (Intel Xeon).", "tighter r²SCAN relaxations of the phases in our DFT code (95 atoms): 198 s on 8 vCPUs (AMD EPYC).", "r²SCAN single points in our DFT code, with a search for lower electronic states (95 atoms): 1,606 s on 8 vCPUs (Intel Xeon).", "the phases, bands and saddle relaxed again in PBEsol, in our DFT code, with steps from PET-MAD (95 atoms): 1,379 s on 8 vCPUs (Intel Xeon).", "tighter PBEsol relaxations of the phases in our DFT code (95 atoms): 138 s on 8 vCPUs (AMD EPYC).", "PBEsol single points in our DFT code, with a search for lower electronic states (95 atoms): 315 s on 8 vCPUs (Intel Xeon).", "the phases, bands and saddle relaxed again in LDA, in our DFT code, with steps from PET-MAD (95 atoms): 2,149 s on 8 vCPUs (Intel Xeon).", "tighter LDA relaxations of the phases in our DFT code (95 atoms): 177 s on 8 vCPUs (Intel Xeon).", "LDA single points in our DFT code, with a search for lower electronic states (95 atoms): 146 s on 8 vCPUs (AMD EPYC).", "HSE06 single points in our DFT code, with a search for lower electronic states (95 atoms): 1,822 s on 16 vCPUs (AMD EPYC).", "r²SCAN+rVV10 single points in our DFT code, with a search for lower electronic states, 2 runs (95 atoms): 167 to 177 s each on 8 vCPUs (Intel Xeon)."]}